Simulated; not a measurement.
{"formula": "SrNi4Si6", "space_group": "I-42m", "property": "electric field gradients and quadrupole couplings", "method": {"name": "r²SCAN", "program": "our DFT code", "known_error": "In our tests on 74 crystals, 83 quadrupole couplings of various elements lay typically 10% from the measured ones, and within 25% four times in five, though small ones can be far off."}, "notes": ["The gradients are for atoms at rest. Vzz is the tensor's principal value of largest size. A coupling is the size of eQVzz/h, for the isotope's tabulated quadrupole moment Q (Stone, IAEA, INDC(NDS)-0833, 2021). A site's number counts its element's sites in the structure's order.", "The gradient at Ni is less sure than the known error says. In our repeats of gradients over 0.3 × 10²¹ V/m² that passed our other checks, our DFT code's and VASP's sizes differed by over a quarter at 17 of 48 sites of Ni and 12 of 44 of Ir, against 4% of all others."], "caution": "Some of these results are doubtful; see the notes after them.", "structure": {"cell": {"a": 6.16, "c": 8.408}, "sites": [["Sr", "2a", 0, 0, 0], ["Ni", "8i", 0.1589, 0.1589, 0.396], ["Si", "4c", 0, 0.5, 0], ["Si", "8i", 0.1986, 0.1986, 0.6779]], "relaxed_in": "r²SCAN", "starting_structure": "a guess, made by putting other elements into a known structure and scaling its cell"}, "values": {"sites": {"Sr": {"Vzz_1e21_V_per_m2": 8.0, "asymmetry": 0.0, "isotope": "87Sr", "quadrupole_coupling_size_MHz": 59.0, "highest_NQR_line_MHz": 9.83}, "Ni": {"Vzz_1e21_V_per_m2": -1.65, "asymmetry": 0.95, "Vzz_axis": "towards a neighbouring Si", "isotope": "61Ni", "quadrupole_coupling_size_MHz": 6.45, "highest_NQR_line_MHz": 3.68}, "Si1": {"Vzz_1e21_V_per_m2": -2.71, "asymmetry": 0.01}, "Si2": {"Vzz_1e21_V_per_m2": -5.4, "asymmetry": 0.29}}}, "ground_state": {"method": "r²SCAN", "program": "our DFT code", "energy_above_hull_meV_per_atom": 173, "magnetic_order": "none"}, "notes_on_the_results": {"notes": ["At Ni, a coarser mesh of k-points changes the gradient by 5%.", "By Löwdin's projections, Ni's d orbitals hold 8.88 electrons, and dxy + dx²−y² − (dxz + dyz)/2 − dz² is 0.00, with z along the axis of Vzz. These counts move charge from anions to cations, so they compare only between sites with like neighbours, and to about 0.03 electron. A positive imbalance makes Vzz more positive, but uneven p orbitals, which aren't counted, often outweigh it.", "At Sr, Si1 and Si2, a coarser mesh of k-points may change the gradient by up to a quarter, or by 0.04 × 10²¹ V/m² where it is small.", "Where the asymmetry is near 1, Vzz's sign and axis say little."]}, "run_times": {"this_property": ["Our DFT code, r²SCAN single point with electric field gradients (11 atoms, 1,152 k-points): 10 s on 16 vCPUs (AMD EPYC).", "Our DFT code, r²SCAN single point with electric field gradients (11 atoms, 8×8×8 k-mesh): 18 s on 4 vCPUs (AMD EPYC).", "Our DFT code, r²SCAN single point (11 atoms, 8×8×8 k-mesh): 23 s on 4 vCPUs (AMD EPYC).", "Together these used 5.4 vCPU-minutes."]}}